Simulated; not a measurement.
{"formula": "DyPtGe", "space_group": "Pnma", "property": "optical response and colour of a metal", "method": {"name": "r²SCAN", "program": "our DFT code", "known_error": "In our tests on 21 metals, its reflectance near 633 nm missed the measured one by 4 percentage points in the median, but by 19 to 28 in copper, TiN and AuAl₂, and in an earlier test by 38 in VN."}, "notes": ["The spectrum is that of independent particles, without local fields or spin–orbit coupling. The free electrons' damping isn't calculated, but taken as 0.1 eV. The transitions between bands are smeared by 0.1 eV, and their lifetimes, which would smooth peaks and dips, are left out.", "A reflectance is a flat surface's at normal incidence, and the colour is that of its mirror reflection in daylight. They and ε are means over polarisations. The film is free-standing and has that mean ε, and the sunlight is AM1.5G. The sphere is far smaller than the wavelength, and a value for a range is a mean over photon energy.", "The 4f electrons of Dy are held in the core, so every transition from or to them is missing.", "The lowest plasmon is taken as the first energy at which ε₁ rises through zero with an ε₂ under 2, or under 5 if that zero is sharp. The strongest peak of energy loss can lie far higher. Over 8 eV ε₁ often grazes zero, so the plasmon can be many eV wide, and another zero could have counted. Its energy hasn't been tested against measurement.", "The remaining notes are on the crystal's structure and ground state.", "A real form can lie above another if it is made at high pressure or temperature. DFT can also misrank two forms, as r²SCAN puts rutile above anatase, and hcp Co above bcc.", "Dy is calculated as trivalent, with its 4f electrons held in the core, so their moment and levels are left out. Its PAW file is pslibrary's, regenerated with an added f projector that was set by agreement with VASP.", "The ground state's values with spin–orbit coupling are our DFT code's without it, plus the changes that VASP finds in r²SCAN, since our DFT code can't add it with our PAW files that hold 4f electrons in the core."], "caution": "The crystal's structure or ground state is in some doubt; see the notes after the results.", "values": {"unscreened_plasma_energy_of_free_electrons_eV": 4.12, "least_unscreened_plasma_energy_over_polarisations_eV": 3.65, "polarisation_of_plasmon_and_onset": "along b", "lowest_plasmon_eV": 16.24, "interband_onset_eV": null, "reflectance_percent": {"450 nm": 38, "550 nm": 44, "633 nm": 44, "650 nm": 44}, "permittivity_at_633_nm": {"ε1": 2.9, "ε2": 14}, "interband_ε2": {"0.5 eV": 28, "0.75 eV": 24, "1 eV": 20, "1.25 eV": 16, "1.5 eV": 18, "2 eV": 14, "3 eV": 12, "5 eV": 10}, "colour_CIELAB": {"L*": 72, "a*": -1, "b*": 6, "C*": 6}, "sunlight_absorbed_by_an_opaque_piece_percent": 50, "daylight_through_a_10_nm_film_percent": 34, "width_of_hyperbolic_range_eV": 0.0, "absorption_of_a_small_sphere_in_water_um2_per_um3": {"400 to 700 nm": 16, "700 to 1350 nm": 7.8}, "mean_interband_ε2_from_800_to_2500_nm": 20}, "structure": {"cell": {"a": 7.016, "b": 4.349, "c": 7.565}, "sites": [["Dy", "4c", -0.0032, 0.25, 0.2048], ["Pt", "4c", 0.205, 0.25, 0.5835], ["Ge", "4c", 0.3102, 0.25, 0.9112]], "relaxed_in": "r²SCAN", "starting_structure": "a measured one from the Crystallography Open Database"}, "ground_state": {"method": "r²SCAN", "program": "our DFT code", "energy_above_hull_meV_per_atom": 8, "magnetic_order_without_4f_moments": "none"}, "notes_on_the_results": {"notes": ["The free electrons' plasma energy is 4.12 eV (3.7 along a, 4.9 along b and 3.8 along c). The plasmon is given for light polarised along b, where the crystal conducts best. That polarisation's ε₁ first rises through zero at 1.70 eV, but with an ε₂ of 11 that is too damped to count as a plasmon. The lowest zero that is sharp, or has little loss, is the plasmon at 16.24 eV.", "For light polarised along b, the ε₂ of the transitions between bands is already over 1 at 0.3 eV, the lowest energy that is looked at, so no onset is given. A clear window, in which it stays under 1 just above the plasmon, is looked for only where the plasmon lies under 5 eV.", "At 633 nm, by axis, ε is 0.99 + 23i along a, 1.4 + 10i along b and 6.4 + 10i along c. Depending on the polarisation, it reflects 55% along a, 40% along b and 37% along c, a contrast of 18 points.", "The absorption of a small sphere of it in water has no strong, clear peak between 0.5 and 5 eV, but rises to 45 μm² per μm³ by 5 eV. The sphere's plasmon needs ε₁ near −3.5 and a small ε₂.", "From 5.23 eV to 7.41 eV, ε₁ is negative for one polarisation and positive for another, and that is the widest of several such stretches. But to count as hyperbolic it has to be larger in size than ε₂ in both, and no such range is 0.05 eV wide. Within that stretch it comes nearest at 6.28 eV, where ε is 0.76 + 6.6i along a, −1.4 + 7.4i along b and −0.68 + 7.4i along c.", "The remaining notes are on the crystal's structure and ground state.", "The crystal lies 8 meV per atom above another structure of this formula, one built by analogy with a form of DyPdGe, in space group Pmmn."]}, "run_times": {"this_property": ["Our DFT code, r²SCAN single point with independent-particle optics (12 atoms, 240 k-points, 107 empty bands): 92 min on 4 vCPUs (AMD EPYC)."]}}